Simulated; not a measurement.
{"property": "adsorption energy", "adsorbate": "SiH3(NMe2)", "adsorbate_name": "(dimethylamino)silane", "adsorbate_formula": "C2H9NSi", "surface": "bare amorphous InGaZnO₄", "series": ["Adsorption of the dimethylaminosilanes on bare amorphous InGaZnO₄, changing the number of amino groups", "Adsorption of the monoaminosilanes on bare amorphous InGaZnO₄, changing the amino group"], "definition": "The energy of the slab with one adsorbate, less those of the relaxed clean slab and the free adsorbate, so that a negative one means binding. It has no zero-point, thermal or spin–orbit term.", "method": "Plane-wave PAW DFT, with a dipole correction and Gaussian smearing of 0.01 eV, extrapolated to none. r²SCAN+rVV10 relaxed the slabs at a cutoff of 570 eV with the Γ point. rev-vdW-DF2, RPBE-D3, HSE06-D3 and ωB97M-V are self-consistent single points on those structures, at 510 eV (570 for ωB97M-V). D3 is the dftd3 library's, with zero damping for RPBE and Becke–Johnson damping for HSE06. The free adsorbate is in a box, at Γ, relaxed from a conformer that the learned potential OrbMol chose. The DFT code's cutoffs are the middle of a smooth edge, and its single points have its search for lower electronic states. The slab's runs have no spin, and that with the adsorbate was tested for a magnetic state.", "slab": "The slab was cut from a glass that the learned potential PET-MAD-S 1.6 quenched from the melt, and that r²SCAN+rVV10 relaxed to zero stress. Its lower part is held, and carries three split water molecules. That potential placed the water, and annealed the slab, and r²SCAN+rVV10 then chose among several forms. Its cell has 51 O, 12 Zn, 12 In, 12 Ga and 6 H, and one adsorbate on one side, which is 0.86 per nm².", "search": "The learned potential PET-MAD with D3 and another learned potential proposed poses from 240 starts and 48 further moves. DFT took a few steps in 13 trials, and went on to relax 5. The search was for the whole molecule, and didn't look for its reactions, whose products may lie much lower. Starts were put in contact, so a barrier may lie between the gas and a structure here.", "known_errors": "Against 25 measured energies of small molecules on bare MgO, TiO₂ and ZnO, r²SCAN+rVV10 passed our check. It missed them by 0.12 eV on average (20% of their mean), always binding too strongly, and changes between like cases by 0.08 eV (23%). The other methods' errors in the energies were 9% in rev-vdW-DF2, 17% in RPBE-D3, 24% in HSE06-D3 and 19% in ωB97M-V. None of those adsorbates had Si, so this case counts as unchecked. In 76 adsorptions of molecules on silicon and, less often, its oxide and nitride, mostly weak ones, the mean differences from our values corrected to CCSD(T) were 8% (0.05 eV) for r²SCAN+rVV10, 10% for rev-vdW-DF2, 12% for ωB97M-V, 15% for RPBE-D3 and 17% for HSE06-D3. In 70 random cases, two searches that were at least as thorough as this one differed by over 0.05 eV in five (by up to 1.2 eV, or about 50%), and in a sixth only one of them found a minimum with the molecule whole. So a lower structure is missed in a few per cent or more. In 25 cases, 1.3 to 2 times the area moved the energy by 0.02 eV on average (1%), and 0.19 at most. In 27 cases on nine crystalline faces, a slab half as thick again moved it by 0.01 eV on average (1%) and 0.08 at most, but on rutile TiO₂(110) the thickness moved it by up to 0.3 eV (12%). ", "notes": ["This is one patch of 1.2 nm² of one glass, whose sites differ from each other and from other patches'."], "adsorption_energy_eV": {"r²SCAN+rVV10": -2.23, "rev-vdW-DF2": -1.85, "RPBE-D3": -1.78, "HSE06-D3": -2.17, "ωB97M-V": -2.21}, "agreement": "The 5 functionals agree on the sign. They span 0.45 eV, or 20% of r²SCAN+rVV10's value.", "lower_product_from_another_start": {"about": "So in r²SCAN+rVV10 the whole adsorbate is at best metastable. The barrier to this wasn't calculated and may be high, and other products may lie lower.", "binding": "It is split into C2H8NSi (bonded to the surface's O and Zn) and H (bonded to the surface's Ga). Within the adsorbate 1 Si–H bond opened. Within the slab 1 Ga–O bond opened.", "energy_from_the_same_zero_eV": {"r²SCAN+rVV10": -3.24, "rev-vdW-DF2": -2.82, "RPBE-D3": -2.8, "HSE06-D3": -3.18, "ωB97M-V": -3.28}}, "log10_of_the_desorption_rate_per_s": {"about": "Only an estimate, which takes the binding energy for the barrier. Its prefactor of 1e16 per second is assumed, and could be off by two or three powers of ten. Each 0.1 eV of error in the energy is about another, and r²SCAN+rVV10 mostly binds too strongly, so the true rate is probably higher, and may lie outside the range. A reaction may come first.", "150 °C": {"r²SCAN+rVV10": -11, "range_over_the_functionals": [-11, -5]}, "300 °C": {"r²SCAN+rVV10": -4, "range_over_the_functionals": [-4, 0]}}, "in_r²SCAN+rVV10": {"geometry": {"about": "A bond here is a distance within 0.4 Å of the sum of two covalent radii, or 0.3 Å with H.", "binding": "Its Si is bonded to 1 O of the surface; its N is bonded to 1 Zn of the surface.", "bonds_to_the_surface": {"adsorbate Si (which had bonds to 3 H and 1 N) to surface O (which had bonds to 1 Ga and 1 In)": {"ang": [1.8], "bond_index_ICOBI": [0.54]}, "adsorbate N (which had bonds to 2 C and 1 Si) to surface Zn (which had bonds to 3 O)": {"ang": [2.0], "bond_index_ICOBI": [0.3]}}, "height_of_its_lowest_N_over_the_outermost_O_ang": 0.51, "its_most_changed_bonds_free_and_adsorbed_ang": {"Si–N": [[1.717, 1.933]], "Si–H": [[1.483, 1.615], [1.483, 1.497], [1.496, 1.491]], "C–N": [[1.45, 1.482], [1.45, 1.472]]}, "angles_free_and_adsorbed_deg": {"at its bonded N": [[112.9, 120.3, 120.3], [108.3, 110.0, 112.7]]}, "largest_move_in_the_slab_but_for_H_ang": {"Zn": 0.46}, "shortest_distance_to_its_periodic_images_ang": 6.48}, "parts_of_the_energy_eV": {"straining_the_slab": 0.85, "straining_the_adsorbate": 1.93, "between_its_periodic_images_without_the_slab": 0.0, "joining_the_two_in_those_shapes": -5.01}, "rVV10's_term_within_the_whole_eV": -0.45, "bader_charges_e": {"net_on_the_adsorbate's_atoms": 0.28, "at_its_closest_bonds_before_and_after": {"adsorbate Si (which had bonds to 3 H and 1 N)": [2.9, 2.96], "surface O (which had bonds to 1 Ga and 1 In)": [-1.18, -1.42], "adsorbate N (which had bonds to 2 C and 1 Si)": [-1.54, -1.35], "surface Zn (which had bonds to 3 O)": [1.28, 1.27]}}, "dipole_of_the_free_adsorbate_debye": 1.03, "shift_of_the_vacuum_level_on_adsorption_eV": -0.63, "structure": {"about": "In Å, from the slab's nearest atom, with z along the outward normal.", "cell_ang": [[10.829, 0.0, 0.0], [0.318, 10.751, 0.0], [0.0, 0.0, 32.0]], "adsorbate": ["Si -0.83 -1.48 0.59", "H -2.18 -0.84 0.52", "H 0.47 -2.23 0.00", "H -0.44 -1.50 2.03", "C -0.70 -4.28 1.06", "N -1.60 -3.25 0.51", "C -2.86 -3.29 1.28", "H -1.16 -5.27 0.97", "H -0.48 -4.10 2.12", "H 0.25 -4.28 0.52", "H -3.29 -4.29 1.25", "H -2.68 -3.02 2.33", "H -3.58 -2.58 0.86"], "nearest_atoms_of_the_slab": ["O 0.00 0.00 0.00", "Zn -2.01 -3.52 -1.43", "In 1.59 -0.86 -1.10", "O -1.60 -1.63 -1.86", "O 1.17 -2.26 -2.55", "O -3.91 -6.46 -0.26", "Zn 0.21 -6.41 -1.41", "Ga -2.89 -0.32 -2.22", "O -2.31 1.28 -1.48", "O -0.96 -7.67 -0.77", "Zn 1.19 -4.12 -2.33", "O 1.90 -5.72 -1.56", "O -0.78 -4.87 -2.36", "O -3.83 -3.77 -2.10", "Ga -0.44 1.29 -1.22", "Ga -4.32 -5.50 -1.76", "Ga -2.83 -7.61 -1.16", "O 3.49 -0.38 -0.81", "O -4.63 -0.83 -2.25"]}}, "orbital_levels_from_the_vacuum_eV": {"about": "A thin slab's edges differ from a thick crystal's, and may be those of either face. An empty level within 1.2 eV of the vacuum is left out.", "r²SCAN+rVV10": {"clean_slab_over_the_whole_zone": {"highest_filled": -7.22, "lowest_empty": -5.28}, "free_adsorbate": {"highest_filled": -5.36}, "with_the_adsorbate_on_the_mesh": {"highest_filled": -6.69, "lowest_empty": -4.66, "shares_of_those_on_the_adsorbate": [0.37, 0.02]}}, "HSE06": {"clean_slab_over_the_whole_zone": {"highest_filled": -8.01, "lowest_empty": -4.99}, "free_adsorbate": {"highest_filled": -6.06}, "with_the_adsorbate_on_the_mesh": {"highest_filled": -7.35, "lowest_empty": -4.37, "shares_of_those_on_the_adsorbate": [0.65, 0.01]}}}, "runs_below": "They are those on the slab with its adsorbate, and any that ran out of memory. The references' had like inputs, and are left out with their warnings. The first steps were stopped after six on purpose, which the DFT code can call a failure.", "run_times": ["relaxations with a learned potential, and not DFT (106 atoms): 34 s on one shared H100.", "search for poses with the learned potential PET-MAD-S 1.6.0 and D3 (106 atoms): 1,044 s on 16 vCPUs (AMD EPYC).", "r²SCAN+rVV10 first steps from several poses in the DFT code, 4 runs (106 atoms): 246 to 387 s each on 8 vCPUs (AMD EPYC).", "r²SCAN+rVV10 relaxation, 5 runs (106 atoms): 36 to 480 s each on 8 vCPUs (AMD EPYC).", "r²SCAN+rVV10 single point, 2 runs (106 atoms): 98 to 241 s each on 8 vCPUs (AMD EPYC).", "rev-vdW-DF2 and RPBE single points, 2 runs (106 atoms): 50 to 55 s each on 8 vCPUs (AMD EPYC).", "HSE06 single point, 2 runs (106 atoms): 14 s each on one H200.", "ωB97M-V single point, 2 runs (106 atoms): 20 to 26 s each on one H200."]}